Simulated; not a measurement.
{"step": "CH2C(CH)CH2* + O* → CH2C(C)CH2* + OH*", "face": "Ru(10-11)", "about": "Part of a network of reactions for the thermal atomic layer deposition of Ru on itself. The slab was cut from the crystal at rev-vdW-DF2's lattice (a = 2.711, c = 4.276 Å), and is 6.5 Å thick, with its lowest 50% of atoms held. In rev-vdW-DF2 its surface energy is 10% above that of the lowest face that was tried, (0001). In rev-vdW-DF2's tests of this slab with Cl, CO and an adatom, a finer k-mesh than the energies' moved an energy of adsorption by up to 0.02 eV (1.0%), a wider cell (where the site was the same) by 0.008 eV (0.4%), and more held layers by 0.09 eV (4.8%), where the percentages are of those energies' mean size.", "method": "Plane-wave PAW DFT in our DFT code. rev-vdW-DF2 made the structures and vibrations, from starts that learned potentials proposed, and r²SCAN+rVV10, optB88-vdW and RPBE are single points on those structures. optB88-vdW is close kin to rev-vdW-DF2, so their agreement shows little, and RPBE has no dispersion, so it binds large fragments too weakly. A star marks what is adsorbed. Each fragment is alone in its cell on a clean face, where a film that grows is crowded and rough. Energies are electronic, with no zero-point energy unless they say so. The slab is Ru56, with its lowest 28 atoms held, in a cell of 0.93 nm² by 22.5 Å, with a dipole correction. Its k-mesh is 2×2 shifted for structures and 3×3 for energies, which are extrapolated from a Gaussian smearing of 0.2 eV. Each energy had a search for lower electronic states. rev-vdW-DF2's also tested for a magnet, and the other methods have spin only where it found one. Wavenumbers are with the slab held still, so by the reduced mass the stretch of a bond to one of its atoms is too low, by up to about half where that atom is much the lighter. Reactants and products are each at their lowest found, and apart, from runs that aren't among those timed here. Atoms count as bonded within 1.22 times the sum of their covalent radii plus 0.1 Å, and hollows of different stacking aren't told apart.", "search": "The learned potential PET-MAD began 18 scans and 40 guesses with the bonds half made, and refined the lowest, which it also tried at 24 other places. Another learned potential climbed from 32 copies of the lowest tops. DFT tried 3 of the lowest paths, and a lower one may exist. Moves between sites and conformers are taken to be faster than the step. One calculator jumped between all these structures, which is the likely cause of any warning on its trajectory's energy.", "known_errors": ["Against 15 barriers of small molecules on Ru, Rh, Ir and NiAl, derived from measurements (three are those of functionals that match molecular beams, one of them RPBE), the mean absolute error was 0.41 eV (46% of the mean size) in rev-vdW-DF2, 0.50 (55%) in r²SCAN+rVV10, 0.35 (39%) in optB88-vdW and 0.16 (18%) in RPBE. On average rev-vdW-DF2 put the 7 from the gas 0.56 eV (77%) too low, the 5 splittings on the surface 0.29 eV (31%) too low and the 3 recombinations 0.28 eV (22%) too high. In rev-vdW-DF2, 29 differences between them of over 0.2 eV (0.87 on average) were 58% off, and 86% had the right sign. So rev-vdW-DF2 missed our pass mark (0.2 eV and 25%, with differences under 50% off and 85% right in sign). RPBE met it. Trends between faces are barely tested. No measured case had a halogen, a precursor or a large ligand, or was on Mo or a silicide.", "A random 162 steps were searched again on PET-MAD alone, about three times as hard and from another seed. In rev-vdW-DF2 its top was over 0.1 eV lower (about 14% of a typical barrier) in 24, and that much higher in 11. Only 10 of the lower ones were converged saddles that lead to the products, and those were at most 0.5 eV lower.", "As a test of the program alone, VASP made r²SCAN+rVV10 single points on the same structures for 1099 steps of smaller fragments without spin. Its barriers differed from our DFT code's by a mean 0.004 eV (0.6% of their mean size), and by at most 0.03."], "outcome": "The top is a saddle that was converged on DFT's forces, with a negative curvature along its mode. DFT relaxations from its two sides gave the structures before and after it. Those could stop at 0.05 eV/Å, so either may be a shelf and no true minimum.", "top_above_the_reactants_eV": {"rev-vdW-DF2": 1.21, "r²SCAN+rVV10": 1.32, "optB88-vdW": 1.21, "RPBE": 1.1, "range": "0.22 eV, 18% of their mean size (0.11 eV without RPBE)"}, "reaction_energy_eV": {"rev-vdW-DF2": 0.04, "r²SCAN+rVV10": -0.05, "optB88-vdW": 0.09, "RPBE": 0.01, "range": "0.14 eV, of values near zero (0.14 eV without RPBE)", "signs": "differ"}, "rates": {"about": "By transition-state theory, at kT/h over the highest in free energy of the top and the two sides, with no tunnelling, diffusion or count of equivalent paths. Where two fragments meet, a constant is per site, and is to be multiplied by both coverages. The adsorbate's atoms vibrate harmonically on a rigid slab, with imaginary modes and those under 50 cm⁻¹ raised to that, which understates the entropy of what is loosely bound.", "°C": [200, 300, 400], "forward": {"rev-vdW-DF2_zero_point_change_to_the_top_eV": -0.13, "rev-vdW-DF2_prefactor_over_the_top_at_300_°C_per_s": "7.4e+12", "log10_rate_constant_per_s": {"rev-vdW-DF2": [1.4, 3.4, 4.9], "r²SCAN+rVV10": [0.1, 2.4, 4.0], "optB88-vdW": [1.4, 3.4, 4.9], "RPBE": [2.5, 4.4, 5.7], "range": [2.4, 2.0, 1.7], "range_without_RPBE": [1.3, 1.0, 0.9]}}, "backward": {"rev-vdW-DF2_zero_point_change_to_the_top_eV": -0.14, "rev-vdW-DF2_prefactor_over_the_top_at_300_°C_per_s": "3.4e+12", "log10_rate_constant_per_s": {"rev-vdW-DF2": [1.6, 3.5, 4.9], "r²SCAN+rVV10": [-0.5, 1.7, 3.4], "optB88-vdW": [2.1, 3.9, 5.2], "RPBE": [2.4, 4.2, 5.4], "range": [2.9, 2.5, 2.0], "range_without_RPBE": [2.6, 2.2, 1.8]}}}, "in_rev-vdW-DF2": {"apart": {"CH2C(CH)CH2*": "C to 2 Ru (×2); C to 1 Ru (×2)", "O*": "O to 3 Ru", "CH2C(C)CH2*": "C to 4 Ru; C to 2 Ru; C to 1 Ru (×2)", "OH*": "O to 3 Ru"}, "along_the_path": {"before": {"eV_against_the_top_on_the_structures_mesh": -1.01, "parting_C1–H2_Å": 1.12, "forming_H2–O10_Å": 3.62, "bonded": "C to 3 Ru; C to 1 Ru (×3); O to 3 Ru"}, "top": {"eV_against_the_top_on_the_structures_mesh": 0.0, "parting_C1–H2_Å": 1.33, "forming_H2–O10_Å": 1.36, "bonded": "C to 3 Ru; C to 1 Ru (×3); O to 2 Ru"}, "after": {"eV_against_the_top_on_the_structures_mesh": -0.63, "parting_C1–H2_Å": 2.19, "forming_H2–O10_Å": 0.99, "bonded": "C to 3 Ru; C to 1 Ru (×3); O to 2 Ru"}}, "at_the_top": {"bonds_to_the_slab_Å": {"C1–Ru(s)": [2.03, 2.16, 2.2], "C3–Ru(s)": [2.18], "C4–Ru(s)": [2.17], "C7–Ru(s)": [2.24], "O10–Ru(s)": [1.98, 1.99]}, "own_bonds_Å": {"C1–H2": 1.33, "C1–C3": 1.47, "C3–C4": 1.48, "C3–C7": 1.43}, "bader_charge_e": -1.29, "bader_charges_e": {"C1": -0.59, "C3": -0.05, "C4": -0.17, "C7": -0.13, "O10": -0.89}, "work_function_eV": {"clean": 5.2, "with_it": 4.87}, "d_band_centre_of_the_bonded_atoms_when_clean_eV": -1.38, "largest_move_of_a_slab_atom_Å": 0.13, "wavenumbers_cm-1": "1430i 106 160 212 301 339 350 390 437 490 521 547 601 615 709 810 856 880 921 968 1007 1144 1235 1285 1379 1423 2948 3017 3021 3104", "structure_Å": "C1 0.00 0.00 1.23; H2 -1.29 0.18 1.52; C3 1.12 -0.49 2.04; C4 1.30 -1.96 2.13; H5 2.15 -2.26 2.76; H6 0.37 -2.49 2.40; C7 2.18 0.43 2.31; H8 3.11 0.05 2.74; H9 1.93 1.46 2.56; O10 -2.64 0.17 1.41; Ru(s) -0.42 -1.19 -0.36; Ru(s) -0.38 1.53 -0.25; Ru(s) 1.88 0.19 0.11; Ru(s) 1.85 -2.55 0.12; Ru(s) -3.04 1.59 0.09; Ru(s) -3.05 -1.24 0.09"}}, "run_times": ["a search for a fragment's poses with the learned potential PET-MAD (65 atoms): 417 s on 16 vCPUs (Intel Xeon).", "a search for a step's saddles with the learned potential PET-MAD (66 atoms): 907 s on 16 vCPUs (AMD EPYC).", "rev-vdW-DF2 search for a saddle and its ends in our DFT code, with the learned potential PET-MAD choosing the steps, 2 runs (66 atoms): 243 to 432 s each on 16 vCPUs (AMD EPYC).", "rev-vdW-DF2 relaxation of a slab in our DFT code (56 atoms): 27 s on 16 vCPUs (AMD EPYC).", "rev-vdW-DF2 single point on a slab in our DFT code, with a search for lower electronic states, 3 runs (56 to 66 atoms): 19 to 343 s each on 16 vCPUs (AMD EPYC).", "r²SCAN+rVV10 single point on a slab in our DFT code, with a search for lower electronic states, 2 runs (56 to 66 atoms): 134 to 171 s each on 16 vCPUs (AMD EPYC).", "optB88-vdW single point on a slab in our DFT code, with a search for lower electronic states, 2 runs (56 to 66 atoms): 45 to 67 s each on 16 vCPUs (AMD EPYC, Intel Xeon).", "RPBE single point on a slab in our DFT code, with a search for lower electronic states, 2 runs (56 to 66 atoms): 46 to 65 s each on 16 vCPUs (AMD EPYC, Intel Xeon).", "searches for saddles and their ends with a learned potential, and not DFT (66 atoms): 9 s on one shared H100.", "rev-vdW-DF2 force constants of an adsorbate by finite differences in our DFT code, 2 runs (66 atoms): 466 to 663 s each on 16 vCPUs (AMD EPYC, Intel Xeon)."]}